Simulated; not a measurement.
{"what": "The passage of one Mg atom through monolayer 1T-ZrS₂ with no defect.", "series": ["Metals through monolayer 1T-ZrS₂ with no defect (the metal changes)", "Mg through openings in monolayer 1T-ZrS₂ (the opening changes)", "Mg through sheets with no defect (the sheet changes)"], "method": "Plane-wave PAW DFT in our DFT code, with a smooth cutoff about 330 eV, Gaussian smearing of 0.01 eV, a dipole correction and a search for lower electronic states at each minimum and top. Structures, and every value that names no other method, are from r²SCAN+rVV10 on Γ alone, at its own lattice constant. The values of HSE06+rVV10, rev-vdW-DF2, RPBE are single points at those structures, and not their own minima or saddles. HSE06's rVV10 has our DFT code's own fitted damping. RPBE has no dispersion. Each value under energies includes the change that r²SCAN+rVV10 gave on a Γ-centred 3×3 k-mesh. The periodic cell is neutral, with one guest, and the sheet free-standing, with no substrate, metal film or field. Energies are static, with no zero-point or thermal terms, and with collinear spin and no spin–orbit coupling.", "search": "The learned potential PET-MAD-S 1.6 proposed the structures: it dropped the atom on up to ten spots of each face (or of one, where they're alike) and put it at 16 random places in the sheet, all within 2.4 Å of the cell's middle, and relaxed 12 ways through, of which 1 had its minima relaxed in DFT. The minima and tops given here were then relaxed in r²SCAN+rVV10, with every atom free and the cell fixed, the tops by a climbing elastic band. The atom was also dropped on any of the usual sites that those lacked in r²SCAN+rVV10 itself. The path is the lowest over all those hops, which may be joined through copies by symmetry. Hops that looked far lower than the highest weren't climbed. No path was tried on which the atom stays behind in place of one of the sheet's, so a lower route may exist.", "lab_check": "The barriers are unchecked, as we found no measured one for a metal's passage through a known opening. Against related measurements, mostly on supported sheets or bulk crystals, r²SCAN+rVV10 missed two of our marks. Taking a top under the free atom's energy plus 0.3 eV as passable, it gave 4 of 5 reported outcomes (3 of them inferred with DFT's help), but not the only one that was blocked, Au at bilayer silica. For K on graphene it gave a binding 46% (0.46 eV) stronger, and a height just over 7% lower, than those on graphite, against marks of 25% and 7%. It met our marks on 6 bond lengths in graphene's holes (1.2% off on average; 4 are EXAFS fits of N-doped carbon powders) and on adatoms' sites and magnetism (5 of 6 right, but not Co's site).", "known_errors": "The search can miss a lower path or minimum. A second one, with other random starts and twice the effort, moved 5 of 58 random cases' barriers by over 0.1 eV: one down by 0.4 eV (53%), and four up by 8 to 14%. Another learned potential led DFT to a barrier over 0.1 eV lower in 2 of 27 (by 4 to 5%), and to such a deeper minimum in 1 of 28 (by 7% of its binding). Cells about twice as large moved 10 barriers by 0.05 eV on average (1.5% of their mean, but 45% of the smallest), and their binding energies by up to 7%, though the cases that depend most on the k-mesh weren't among them. In 4 cases VASP, on the same structures, differed by up to 0.02 eV in the barrier (at most 8%) and up to 0.13 eV in the binding energy (29% of that one).", "definitions": "A minimum counts if the guest has pulled none of the sheet's atoms from its place, or else only where no other was found. A landing is the lowest such one that an atom dropped from that side relaxed into, which can lie within the sheet, or at which the proposed paths stopped at over 1.9 Å from the middle on that side, if the way from there has the same top. A barrier is the path's top over that landing, so it leaves out the energy to get away again afterwards. The binding energy is the free atom's and the empty sheet's, less that of the deepest minimum that counts, which needn't lie on the path. A height is over the sheet's middle plane, as that lies about the atom. The solid metal is hcp Mg.", "doubts": ["Some of these results are doubtful; see the notes after them."], "empty_sheet": {"cell": "Zr16S32", "unstrained_lattice_constant_A": 3.678, "faces_are_alike": true, "widest_straight_channel_radius_to_the_nuclei_A": 1.21, "cell_moment_muB": {"r²SCAN+rVV10": 0.0, "HSE06+rVV10": 0.0, "rev-vdW-DF2": 0.0, "RPBE": 0.0}, "highest_filled_and_lowest_empty_level_from_the_upper_vacuum_eV": {"r²SCAN+rVV10": [-6.78, -5.27], "HSE06+rVV10": [-7.12, -5.12]}}, "free_atom_moment_muB": {"r²SCAN+rVV10": 0.0, "HSE06+rVV10": 0.0, "rev-vdW-DF2": 0.0, "RPBE": 0.0}, "energies": {"barrier_from_above_eV": {"r²SCAN+rVV10": 3.71, "HSE06+rVV10": 3.58, "rev-vdW-DF2": 3.37, "RPBE": 3.13}, "binding_energy_eV": {"r²SCAN+rVV10": 2.0, "HSE06+rVV10": 1.65, "rev-vdW-DF2": 1.72, "RPBE": 1.46}, "top_over_the_free_atom_eV": {"r²SCAN+rVV10": 1.71, "HSE06+rVV10": 1.93, "rev-vdW-DF2": 1.65, "RPBE": 1.67}, "deepest_minimum_over_the_solid_metal_eV": {"r²SCAN+rVV10": -0.19}, "top_over_the_solid_metal_eV": {"r²SCAN+rVV10": 3.52}}, "agreement": {"barrier_from_above": "The 4 functionals span 0.58 eV (16% of r²SCAN+rVV10's value), and agree on the sign.", "binding_energy": "The 4 functionals span 0.54 eV (27% of r²SCAN+rVV10's value), and agree on the sign.", "top_over_the_free_atom": "The 4 functionals span 0.28 eV (16% of r²SCAN+rVV10's value), and agree on the sign."}, "rates": {"about": "log₁₀ of the passages a second of an atom at the upper landing, by Arrhenius's law with an assumed, and not calculated, attempt frequency of 10¹³ per second. It leaves out getting away on the far side, and the atom's leaving by easier ways.", "at_100_C": {"r²SCAN+rVV10": -37.1, "HSE06+rVV10": -35.4, "rev-vdW-DF2": -32.5, "RPBE": -29.3, "spread_in_decades": 7.8}, "at_400_C": {"r²SCAN+rVV10": -14.8, "HSE06+rVV10": -13.8, "rev-vdW-DF2": -12.2, "RPBE": -10.4, "spread_in_decades": 4.3}}, "landing_from_above": {"height_A": 2.55, "nearest_neighbours_A": {"S": [2.34, 2.34, 2.35]}, "guest_hirshfeld_moment_muB": 0.02, "guest_bader_charge_e": 1.68, "largest_move_of_a_sheet_atom_A": 0.21, "cell_moment_muB": {"r²SCAN+rVV10": 2.0, "HSE06+rVV10": 2.0, "rev-vdW-DF2": 2.0, "RPBE": 2.0}, "about_the_moments": "On the finer k-mesh r²SCAN+rVV10 gives the cell 0.0 μB, so these moments, and the splitting of any levels, come partly from the coarser one.", "highest_filled_and_lowest_empty_level_from_the_upper_vacuum_eV": {"r²SCAN+rVV10": [-4.69, -4.61], "HSE06+rVV10": [-4.72, -4.47]}}, "top_of_the_path": {"height_A": 0.0, "nearest_neighbours_A": {"S": [2.42, 2.42], "Zr": [2.75, 2.75, 3.28, 3.29]}, "guest_hirshfeld_moment_muB": 0.01, "guest_bader_charge_e": 1.65, "sheet_bonds_opened": ["S–Zr from 2.57 to 4.51 Å", "S–Zr from 2.57 to 4.51 Å"], "largest_move_of_a_sheet_atom_A": 1.33, "cell_moment_muB": {"r²SCAN+rVV10": 2.0, "HSE06+rVV10": 2.0, "rev-vdW-DF2": 2.0, "RPBE": 2.0}, "about_the_moments": "On the finer k-mesh r²SCAN+rVV10 gives the cell 1.56 μB, so these moments, and the splitting of any levels, come partly from the coarser one.", "highest_filled_and_lowest_empty_level_from_the_upper_vacuum_eV": {"r²SCAN+rVV10": [-5.31, -5.11], "HSE06+rVV10": [-5.35, -4.96]}, "energy_of_bending_the_sheet_alone_eV": 4.36}, "path": {"about": "From above to below, in r²SCAN+rVV10, without the finer mesh. Energies count from the landing from above, and the images' include the smearing's entropy.", "steps": [{"minimum_eV": 0.0, "height_A": 2.55, "nearest_neighbours_A": {"S": [2.34, 2.34, 2.35]}}, {"hop": "climbed", "top_eV": 3.38, "images_height_A": [2.55, 2.43, 1.83, 1.05, 0.0, -1.07, -1.94, -2.46, -2.55], "images_eV": [0.0, 0.46, 1.53, 2.69, 3.38, 2.67, 1.37, 0.41, 0.0], "images_cell_moment_muB": [2.0, 2.0, 2.0, 2.0, 2.0, 2.0, 2.0, 2.0, 2.0]}, {"minimum_eV": 0.0, "height_A": -2.55, "nearest_neighbours_A": {"S": [2.34, 2.34, 2.35]}}]}, "structures": {"about": "Cartesian positions in Å, from r²SCAN+rVV10, of the guest and of 24 of the sheet's atoms about its way.", "cell": [[14.714, 0.0, 0.0], [-7.357, 12.742, 0.0], [0.0, 0.0, 17.0]], "empty": ["Zr -0.92 1.59 0.00", "S 0.92 0.53 1.44", "S -0.92 -0.53 -1.44", "S -0.92 3.72 1.44", "S -2.76 2.65 -1.44", "Zr 0.92 -1.59 0.00", "S 2.76 -2.65 1.44", "S 0.92 -3.72 -1.44", "Zr 2.76 1.59 0.00", "S 4.60 0.53 1.44", "S 2.76 -0.53 -1.44", "Zr 0.92 4.78 0.00", "S 2.76 3.72 1.44", "S 0.92 2.65 -1.44", "Zr 4.60 -1.59 0.00", "S 4.60 2.65 -1.44", "S -4.60 -2.65 1.44", "Zr -4.60 1.59 0.00", "S -2.76 0.53 1.44", "S -4.60 -0.53 -1.44", "Zr -0.92 -4.78 0.00", "Zr -2.76 -1.59 0.00", "S -0.92 -2.65 1.44", "S -2.76 -3.72 -1.44"], "landing_from_above": ["Mg -0.92 -0.53 2.48", "Zr -0.92 1.67 -0.17", "S 0.91 0.52 1.45", "S -0.91 -0.52 -1.51", "S -0.92 3.66 1.42", "S -2.81 2.67 -1.46", "Zr 0.99 -1.63 -0.18", "S 2.71 -2.63 1.41", "S 0.90 -3.77 -1.46", "Zr 2.84 1.64 0.01", "S 4.57 0.51 1.49", "S 2.79 -0.48 -1.48", "Zr 0.93 4.80 0.01", "S 2.73 3.70 1.49", "S 0.97 2.66 -1.48", "Zr 4.62 -1.60 0.00", "S 4.63 2.68 -1.39", "S -4.56 -2.63 1.41", "Zr -4.68 1.64 0.02", "S -2.75 0.52 1.45", "S -4.63 -0.48 -1.47", "Zr -0.92 -4.88 0.02", "Zr -2.83 -1.63 -0.19", "S -0.92 -2.63 1.45", "S -2.73 -3.77 -1.47"], "top_of_the_path": ["Mg 0.00 0.00 0.00", "Zr -1.04 2.27 1.14", "S 0.83 0.86 2.11", "S -0.83 -0.85 -2.10", "S -1.00 4.42 2.10", "S -2.49 2.72 -0.96", "Zr 1.04 -2.27 -1.14", "S 2.49 -2.72 0.96", "S 1.00 -4.42 -2.10", "Zr 2.74 1.71 0.61", "S 4.63 0.38 1.62", "S 2.56 -0.24 -1.24", "Zr 0.93 4.99 0.25", "S 2.79 3.93 1.77", "S 0.65 2.56 -0.72", "Zr 4.52 -1.60 -0.05", "S 4.44 2.60 -1.14", "S -4.44 -2.60 1.14", "Zr -4.52 1.59 0.05", "S -2.56 0.24 1.24", "S -4.63 -0.38 -1.62", "Zr -0.93 -4.99 -0.25", "Zr -2.74 -1.70 -0.61", "S -0.65 -2.56 0.73", "S -2.79 -3.93 -1.77"]}, "notes_on_the_results": {"doubts": ["The finer k-mesh moved r²SCAN+rVV10's binding energy from 2.25 to 2.00 eV, so it probably depends on the cell's size too. On that mesh the guest leaves a band partly filled, which at this coverage costs an energy that a lone atom wouldn't pay.", "The finer k-mesh moved r²SCAN+rVV10's barrier from 3.38 to 3.71 eV, so it probably depends on the cell's size too. On that mesh the guest leaves a band partly filled, which at this coverage costs an energy that a lone atom wouldn't pay."]}, "run_times": ["relaxation with r²SCAN+rVV10 in our DFT code (3 atoms): 7 s on 8 vCPUs (AMD EPYC).", "starting structures, relaxed by the learned potential PET-MAD-S 1.6 (48 atoms): 31 s on 4 vCPUs (AMD EPYC).", "r²SCAN+rVV10 relaxations in our DFT code, with searches for lower electronic states, 6 runs (48 to 49 atoms): 28 to 335 s each on 16 vCPUs (AMD EPYC, Intel Xeon).", "a search for resting places and paths, by the learned potential PET-MAD-S 1.6 (49 atoms): 545 s on 8 vCPUs (AMD EPYC).", "r²SCAN+rVV10 climbing elastic band in our DFT code, with a search for lower electronic states at its top (49 atoms): 461 s on 16 vCPUs (Intel Xeon).", "single points in our DFT code, with searches for lower electronic states, by r²SCAN+rVV10, rev-vdW-DF2, RPBE, 4 runs (1 to 49 atoms): 33 to 354 s each on 16 vCPUs (AMD EPYC).", "HSE06+rVV10 single point in our DFT code, started from r²SCAN+rVV10's, with searches for lower electronic states, 2 runs (49 atoms): 30 to 52 s each on one H100.", "single points in our DFT code, with searches for lower electronic states, by r²SCAN+rVV10 (48 atoms): 31 s on 16 vCPUs (AMD EPYC).", "HSE06+rVV10 single point in our DFT code, started from r²SCAN+rVV10's, with searches for lower electronic states, 2 runs (1 to 48 atoms): 12 to 26 s each on one H200.", "r²SCAN+rVV10 relaxation of the solid metal in our DFT code (2 atoms): 10 s on 8 vCPUs (Intel Xeon)."]}